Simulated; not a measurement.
{"formula": "Ca2MoO5", "space_group": "C2", "property": "piezoelectric response", "method": {"name": "r²SCAN, from the Berry phases and stresses of strained cells, the Born charges and the vibrations at Γ, at 0 K", "program": "dft", "known_error": "In our tests of r²SCAN on three crystals like wurtzite, d₃₃ was 2 to 20% from the measured one, and a soft crystal's coefficients, or those whose electrons' and atoms' parts largely cancel, can be much further off."}, "notes": ["The coefficients are the independent ones of one domain, in Voigt's notation, with x along a and y in the plane of a and b. e is for a held strain, and d for a free crystal.", "The remaining notes are on the crystal's structure and ground state.", "In a wide-gap oxide of Ti, V, Nb, Ta, Mo or W, the gap in r²SCAN is typically 0 to 15% below the measured edge of absorption, by our tests."], "values": {"largest_longitudinal_e_C_per_m2": 0.62, "largest_longitudinal_d_pC_per_N": 11.1, "largest_shear_d_pC_per_N": 13.1, "size_of_hydrostatic_d_pC_per_N": 3.7, "largest_longitudinal_g_mV_m_per_N": 164, "largest_thickness_coupling_k2_percent": 6.1, "largest_shear_thickness_coupling_k2_percent": 5.3, "largest_clamped_film_e31f_C_per_m2": 0.57, "largest_harvesting_figure_GPa": 5.1, "e_C_per_m2": {"e14": -0.05, "e16": -0.04, "e21": 0.01, "e22": 0.62, "e23": -0.16, "e25": 0.09, "e34": -0.01, "e36": -0.06}, "d_pC_per_N": {"d14": -3.5, "d16": -1.2, "d21": -3.1, "d22": 11.1, "d23": -4.3, "d25": -2.3, "d34": -1.1, "d36": -1.6}, "elastic_constants_GPa": {"C11": 125, "C12": 53.5, "C13": 55.6, "C22": 98.0, "C23": 65.5, "C33": 171, "C44": 15.5, "C55": 48.7, "C66": 36.6, "C15": -18.5, "C25": 8.6, "C35": -11.3, "C46": -1.6}}, "structure": {"cell": {"a": 10.414, "b": 4.339, "c": 6.45, "beta": 124.41}, "sites": [["Ca", "4c", 0.1963, 0, 0.7431], ["Mo", "2a", 0, 0.0648, 0], ["O", "2a", 0, 0.4727, 0], ["O", "4c", 0.0454, 0.9758, 0.318], ["O", "4c", 0.2134, 0.9985, 0.1276]], "relaxed_in": "r²SCAN", "starting_structure": "a calculated one from the Alexandria database"}, "ground_state": {"method": "r²SCAN", "program": "dft", "energy_above_hull_meV_per_atom": 71, "magnetic_order": "none"}, "notes_on_the_results": {"notes": ["The longitudinal e is largest in size along b, at +0.62 C/m². Of that, −0.27 comes from the electrons with the atoms held, and +0.89 from the atoms' shifts, to which the vibration at 754 cm⁻¹ (89% O and 11% Mo, by kinetic energy) gives +0.60.", "A plate's most nearly longitudinal thickness vibration has a coupling k² of up to 6.1%, with the plate's normal along b. Along it, the static permittivity with the cell held is 6.8, and the stiffness against stretching is 98 GPa. A shear thickness vibration's k² is up to 5.3%, with the normal along (x, y, z) = (0.24, 0.86, 0.44). Its motion is along (x, y, z) = (0.45, −0.56, 0.69), with an e of 0.29 C/m² in size and a stiffness at zero field of 22.6 GPa. The static permittivity along that normal is 7.2.", "In a film that its substrate holds in the plane, the transverse coefficient e₃₁,f, which is the charge on its faces for a stretch in the plane, is up to 0.57 C/m² in size, with the film's normal along b. With that normal, e₃₁,f is −0.57 C/m² for a stretch along (x, y, z) = (−0.15, 0.00, 0.99), against −0.32 for one across that. Of the −0.57, +0.37 comes from the electrons with the atoms held, and −0.94 from the atoms' shifts, to which the vibration at 754 cm⁻¹ (89% O and 11% Mo, by kinetic energy) gives −0.84. The harvesting figure e₃₁,f²/ε is up to 5.1 GPa, with the normal along b, where the film's relative permittivity is 7.3.", "In size, the largest longitudinal d is 11.1 pC/N, along b. The largest voltage coefficient g of a plate with electrodes on its faces, which is d over the free crystal's permittivity, both along its normal, is 164 mV m/N, along b. The largest shear coefficient of any cut is 13.1 pC/N in size, with the field along (x, y, z) = (0.34, 0.83, 0.44), and the shear in a plane that contains the field. The hydrostatic coefficient, which is the polarisation that an equal pressure on all sides gives, is 3.7 pC/N in size. For a field along the polar axis, in whichever sense gives the larger result, the least of the three principal strain coefficients is −5.0 pC/N."]}, "run_times": {"this_property": ["r²SCAN DFPT Γ-point phonons, permittivity and Born charges with their ground state (8 atoms, 72 k-points, further k-points of its own for the field's response): 10 s on 16 vCPUs (AMD EPYC).", "r²SCAN single point with Berry-phase polarisation, 9 runs (8 atoms, 6×6×6 k-mesh): 21 to 36 s each on 4 vCPUs (AMD EPYC), summing to 4.0 min.", "Together these used 19 vCPU-minutes."]}}